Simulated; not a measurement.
{"formula": "LaTe3", "space_group": "Cmcm", "property": "relaxed structure and ground state", "method": {"name": "optB86b-vdW", "program": "VASP 6.6.1", "in_general": "The crystal is relaxed with density functional theory in VASP, a plane-wave PAW code, using optB86b-vdW, a nonlocal van der Waals functional, with spin. DFT starts from a learned potential's guess (PET-MAD or PET-OMat) where that lies near the starting structure, and from the starting structure too where the guess goes far. A few collinear magnetic orders are tried wherever a moment survives, and the relaxation keeps the starting symmetry unless such an order lowers it. All this is at 0 K, for perfectly ordered crystals, without zero-point energy, spin–orbit coupling or a Hubbard U. VASP gives the energies, forces and stresses, and our own optimiser moves the atoms and the cell, with the stress corrected for the finite cutoff."}, "structure": {"cell": {"a": 4.41, "b": 26.345, "c": 4.411}, "sites": [["La", "4c", 0, 0.169, 0.25], ["Te", "4c", 0, 0.2958, 0.25], ["Te", "4c", 0, 0.5704, 0.25], ["Te", "4c", 0, 0.9299, 0.25]], "relaxed_in": "optB86b-vdW", "starting_structure": "a calculated one from the Materials Project", "before_relaxation": {"space_group": "Cmcm", "cell": {"a": 4.428, "b": 27.172, "c": 4.431}, "sites": [["La", "4c", 0, 0.1705, 0.25], ["Te", "4c", 0, 0.295, 0.25], ["Te", "4c", 0, 0.5734, 0.25], ["Te", "4c", 0, 0.9265, 0.25]]}}, "values": {"volume_Å3_per_atom": 32.03, "density_g_per_cm3": 6.76, "formation_energy_eV_per_atom": -1.105, "band_gap_eV": 0.0, "magnetic_order": "none"}, "notes_on_the_results": {"notes": ["Relaxed LaTe₃: space group Cmcm, 8 atoms in the primitive cell, 32.03 Å³ per atom, 6.76 g/cm³", "Neighbours: La has 9 Te (4 at 3.25, 1 at 3.34 and 4 at 3.41 Å). Te1 has 5 La (4 at 3.25 and 1 at 3.34 Å). Te2 has 4 Te at 3.12 Å and 2 La at 3.41 Å. Te3 has 4 Te at 3.12 Å and 2 La at 3.41 Å.", "The strongest bonds, judged by their lengths, form layers, and the shortest contact between those is Te–Te at 4.30 Å.", "Formation energy: −1.105 eV per atom, from double hcp La (space group P6_3/mmc) and trigonal Te (space group P3_121).", "Magnetism: no moments. No lower state came from starting with parallel spins.", "Band gap (optB86b-vdW): none, so it is a metal. The density of states at the Fermi level, averaged over about 0.1 eV, is 0.25 per eV per atom."]}, "run_times": {"this_calculation": ["VASP, optB86b-vdW single point, 3 runs (8 atoms, light settings): from 54 s (20 k-points, spin-polarised) to 79 s (96 k-points, spin-polarised) on 16 vCPUs (AMD EPYC), summing to 3.5 min.", "The learned potential PET-OMat, finite-difference Hessian to precondition DFT's relaxation, 2 runs (8 atoms): 8 to 12 s each on 4 vCPUs.", "VASP, optB86b-vdW relaxation, 2 runs (8 atoms, 5 steps): 4.2 min (96 k-points) and 8.7 min (243 k-points) on 16 vCPUs (AMD EPYC).", "VASP, optB86b-vdW single point with band energies (8 atoms, 243 k-points, bands at 96 k-points): 3.2 min on 16 vCPUs (AMD EPYC).", "Together these used 5.3 vCPU-hours."]}}